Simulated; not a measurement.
{"formula": "BaSrMgSi2O7", "space_group": "P2_1", "property": "point defect", "of": {"defect": "Al on Mg's site"}, "method": {"name": "HSE06 supercell at one k-point, with the atoms held where r²SCAN left them after a search in PBEsol, and corrected for its size", "program": "VASP 6.6.1, with our DFT code for the band gap and the permittivities, and pydefect 0.10.1 for the correction"}, "notes": ["Charges from +1 to −1 were calculated, in a supercell of 48 atoms whose images lie 9.6 Å apart. There, at one mean-value k-point, away from Γ, VASP relaxed ten defect structures with PBEsol, and then, with r²SCAN, the best at each charge that the defect held. A relaxation stops, often at its first step in the second functional, once it is predicted to gain under 4 meV more in the first or 8 meV in the second, and that gain is counted. One that runs out of steps may have up to 50 meV left. The size correction (after Kumagai and Oba) uses a static permittivity of 7.1 to 8.4 by axis.", "Only the nearest neighbours are listed, so longer bonds may be left out.", "The remaining notes are on the crystal's structure and ground state.", "The gap in r²SCAN is typically 20 to 30% too narrow, by our tests."], "caution": "Some of these results are doubtful; see the notes after them.", "values": {"host_band_gap_eV": 6.3, "stable_charges": [1, -1], "transition_levels": [{"charges": "+1/-1", "above_valence_band_eV": 6.06, "below_conduction_band_eV": 0.24}]}, "structure": {"cell": {"a": 5.275, "b": 8.122, "c": 8.126, "beta": 90.91}, "sites": [["Ba", "2a", 0.0131, 0, 0.0881], ["Sr", "2a", 0.0042, 0.6662, 0.4162], ["Mg", "2a", 0.4979, 0.8335, 0.747], ["Si", "2a", 0.4446, 0.4708, 0.6016], ["Si", "2a", 0.4562, 0.1952, 0.8767], ["O", "2a", 0.2397, 0.6911, 0.1273], ["O", "2a", 0.2513, 0.9727, 0.4045], ["O", "2a", 0.2953, 0.4111, 0.4347], ["O", "2a", 0.3109, 0.0274, 0.8189], ["O", "2a", 0.3122, 0.642, 0.6613], ["O", "2a", 0.3357, 0.2551, 0.0503], ["O", "2a", 0.3492, 0.3333, 0.7404]], "relaxed_in": "r²SCAN", "starting_structure": "a calculated one from the Materials Project"}, "ground_state": {"method": "r²SCAN", "program": "our DFT code", "energy_above_hull_meV_per_atom": 1, "magnetic_order": "none"}, "notes_on_the_results": {"notes": ["VASP then ran HSE06 on two of the defect's structures and on the perfect cell, with the atoms held. Those are the states that were stable in r²SCAN or might become so, and the hybrid hasn't tested any other charge. The valence-band top is the perfect cell's highest level, moved by r²SCAN's step from its k-point to the true top, and the gap of 6.3 eV is HSE06's by our DFT code.", "As the Fermi level rises through the gap, the defect's charge goes from +1 to −1. (+1/−1) lies 6.06 eV above the valence-band top and 0.24 eV below the conduction-band bottom. It takes more than one electron at once (negative U), and there the charge 0 lies 0.14 eV higher by a hydrogen-like estimate.", "Counting from the valence-band top, the study from r²SCAN's energies, in the same gap, has (+1/−1) at 6.04 eV.", "At a charge of +1, it has 4 O at 1.78 Å, where Mg had 4 O at 1.96 Å. At a charge of −1, it has 4 O at 1.89 to 1.97 Å, where Mg had 4 O at 1.96 Å, and lies 0.5 Å off the site, and one O atom has moved 1.0 Å off its site.", "HSE06 often makes so wide a gap too narrow, by a few tenths of an eV or, in the widest, by over 2 eV, so levels may lie further from one edge or both than is given, and one just inside the true gap may be missed."], "on_the_method": {"known_error": "Twenty donors' levels were 0.13 eV from measured ones on average, but the eight deeper than 0.1 eV were 0.3 off and the worst 1.2."}}, "run_times": {"this_property": ["Our DFT code, r²SCAN single point (24 atoms, 24 k-points): 21 s on 4 vCPUs (Intel Xeon).", "Our DFT code, HSE06 single point (24 atoms, 16 k-points): 82 s on 16 vCPUs (Intel Xeon).", "Our DFT code, r²SCAN single point with band energies (24 atoms, 54 k-points, bands at 4 k-points): 32 s on 4 vCPUs (Intel Xeon).", "Our DFT code, r²SCAN DFPT Γ-point phonons, permittivity and Born charges with their ground state (24 atoms, 24 k-points, further k-points of its own for the field's response): 59 s on 16 vCPUs (AMD EPYC).", "pydefect, finite-size charge corrections, 11 runs: 2 s each on 4 vCPUs, summing to 22 s.", "Its runs, timed or not, include those on the perfect crystal, and the semilocal search for the defect's structures."]}}